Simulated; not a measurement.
{"formula": "ZrV2Ga4", "space_group": "I4/mmm", "property": "Bader charges", "method": {"name": "r²SCAN, with Bader's analysis of the density", "program": "our DFT code", "known_error": "In our tests on over 100 crystals, our DFT code's and VASP's mean charges of an element differed by 0.01 e in the median, and by about 0.3 e at most, in perchlorates, where our DFT code's match a calculation with all the electrons."}, "notes": ["A Bader charge is not an oxidation state: in a salt it's usually smaller, and in an alloy it also counts how the atoms share the space.", "Our own script averages the atoms' charges, and gives any maximum of the density on a bond between two like atoms of a non-metal or metalloid to those atoms.", "Electrons between the atoms, as in an electride, count as an atom's unless the density has a maximum there."], "caution": "The crystal's structure or ground state is in some doubt; see the notes after the results.", "structure": {"cell": {"a": 6.453, "c": 5.219}, "sites": [["Zr", "2a", 0, 0, 0], ["V", "4d", 0, 0.5, 0.25], ["Ga", "8h", 0.3032, 0.3032, 0]], "relaxed_in": "r²SCAN", "starting_structure": "a calculated one from the Materials Project"}, "values": {"mean_charges_e": {"Zr": 1.41, "V": 0.7, "Ga": -0.7}, "mean_basin_volumes_Å3": {"Zr": 15.2, "V": 11.9, "Ga": 17.4}}, "ground_state": {"method": "r²SCAN", "program": "our DFT code", "energy_above_hull_meV_per_atom": 0, "magnetic_order": "antiferromagnetic"}, "notes_on_the_results": {"notes": ["The remaining notes are on the crystal's structure and ground state.", "Only some starts reach its moments, and DFT often gives such a metal moments that the real one lacks, so this one's may not be real."]}, "run_times": {"this_property": ["Our DFT code, r²SCAN single point with Bader charges (14 atoms, 384 k-points, spin-polarised): 32 s on 16 vCPUs (AMD EPYC)."]}}